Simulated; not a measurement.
{"material": "amorphous Sn₄₇In₃₂Al₂₁ oxide", "family": "amorphous oxide semiconductors", "design": {"base": "Sn", "second": "In", "second_percent": 32, "third": "Al", "third_percent": 21, "fourth": null, "fourth_percent": 0}, "nominal_atomic_percent": {"Al": 7.68, "In": 11.7, "O": 63.44, "Sn": 17.18}, "method": "One cell of this glass, which learned potentials quenched from the melt and DFT then relaxed. One cell's values scatter about the glass's. Springs kept the hot anions from pairing. So fast a quench leaves more disorder than a real glass has, and the composition may really crystallise or unmix. VASP then calculated the cells in r²SCAN+rVV10 at one k-point, without spin. A cell counts as relaxed if no force is over 0.15 eV/Å. A learned potential proposes how the ions follow a strain or a field, and directions in which it slides are pinned. That can leave one cell's modulus a fifth too high. The moduli are Voigt's averages, an upper bound. Neighbours are counted within 1.32 times the cation's usual distance to its three nearest anions, and their means are over the cations. The mean bond length averages each kind of bond's median. The formation energy is from the elements' crystals and molecules, whose runs had their own cutoff and k-meshes, with no correction. The electrons' responses are plain r²SCAN's. ε∞ is from our DFT code, by perturbation theory on a 3×3×3 mesh, with the cells as VASP had relaxed them. The ions' part of κ is VASP's, with Born charges from a finite field at one k-point. The spectrum is VASP's, of independent electrons on a 3×3×3 mesh, with the empty bands raised by HSE06's shift. Tauc's line is fitted where α is 30,000 to 200,000 per cm, and no gap is given where it ends well below the cells' lowest transitions. The index is at 633 nm, from our DFT code's ε∞, with that spectrum's dispersion.", "check_against_measurements": {"summary": "Against measurements on dense films and bulk glasses of oxides and oxynitrides, this method's mean error, and its root-mean-square error in a change, were: density 1% low and 5% (45 cases); Young's modulus 18% low and 21% (29 cases); index 1% high and 3% (34 cases); dielectric constant κ 3% low and 37% (76 cases); Tauc gap 13% low and 23% (31 cases, and 1 with no value). Over amorphous materials of all sorts, they were 1% high and 2% for 50 bond lengths, and 1% high and 13% for 53 coordination numbers. No formation energy or thermal conductivity was compared. Those cases had ε∞ from VASP's finite field at one k-point, so the index and κ with our DFT code's ε∞ haven't been compared with measurements.", "properties": {"density": {"bar": "met", "least_change_taken_as_resolved": "12%"}, "Young's modulus": {"bar": "missed, with an error in a change of 21% (23% among films), against a bar of 11% and 64% for predicting no change", "least_change_taken_as_resolved": "26%"}, "refractive index": {"bar": "missed, with an error in a change of 4.1% among films, against a bar of 3.5% and 19% for predicting no change", "least_change_taken_as_resolved": "7%"}, "dielectric constant κ": {"bar": "missed, with an error in a change of 37% (45% among films), against a bar of 15% and 90% for predicting no change", "least_change_taken_as_resolved": "57%"}, "mean bond length": {"bar": "missed, with an error in a change of 2.7% among films, against a bar of 2% and 22% for predicting no change", "least_change_taken_as_resolved": "4%"}, "mean coordination number": {"bar": "missed, with an error in a change of 13% (15% among films), against a bar of 10% and 69% for predicting no change", "least_change_taken_as_resolved": "17%"}}}, "atoms_in_the_cell": {"Al": 8, "In": 12, "O": 64, "Sn": 17}, "density_g_per_cm3": 6.05, "youngs_modulus_gpa": 130.957, "mean_coordination": 5.514, "mean_bond_length_angstrom": 2.048, "formation_energy_ev_per_atom": -2.051, "static_dielectric_constant": 13.425, "refractive_index": 2.054, "tauc_gap_ev": 2.417, "bulk_modulus_gpa": 116.305, "shear_modulus_gpa": 49.895, "electronic_dielectric_constant": 4.023, "hse06_gap_between_levels_at_gamma_ev": 2.196, "failures": [], "structure_from_the_learned_potential": {"cubic_cell_side_angstrom": 10.85, "positions_angstrom": {"Al": [[7.235, 5.037, 8.549], [7.907, 4.37, 2.239], [4.676, 6.6, 6.916], [7.534, 7.104, 0.625], [9.06, 2.122, 0.598], [9.916, 6.114, 7.243], [10.236, 0.961, 3.517], [5.484, 6.868, 9.582]], "In": [[8.952, 3.109, 7.078], [4.414, 3.641, 8.861], [3.017, 6.22, 4.273], [5.361, 0.828, 3.443], [2.22, 3.774, 6.609], [0.773, 2.015, 9.351], [3.762, 0.65, 6.222], [6.422, 8.077, 3.761], [7.522, 5.769, 5.439], [1.991, 9.258, 3.485], [10.042, 4.943, 10.347], [1.754, 8.478, 6.845]], "O": [[0.251, 2.591, 7.41], [7.051, 5.85, 1.811], [0.553, 5.109, 2.422], [1.002, 0.228, 3.22], [5.097, 0.95, 1.448], [2.586, 2.165, 1.706], [0.199, 9.015, 1.028], [9.411, 10.125, 3.595], [7.167, 6.229, 9.922], [6.353, 3.462, 9.486], [0.665, 9.838, 5.599], [2.798, 8.087, 5.002], [3.337, 9.822, 1.9], [2.888, 6.78, 7.399], [8.303, 7.374, 4.371], [5.797, 7.804, 0.249], [0.175, 7.886, 3.524], [1.28, 8.239, 9.017], [6.555, 10.175, 9.448], [9.563, 1.389, 5.207], [0.245, 0.038, 8.285], [8.163, 6.263, 7.403], [5.37, 5.516, 8.255], [5.608, 10.747, 6.867], [4.258, 4.169, 0.495], [9.842, 4.73, 6.05], [6.98, 4.024, 6.673], [9.451, 6.654, 0.641], [6.074, 4.768, 4.071], [9.536, 0.997, 1.848], [8.117, 1.241, 7.501], [7.76, 8.532, 1.751], [4.184, 1.725, 9.964], [4.173, 2.633, 6.964], [0.356, 2.594, 3.558], [1.894, 1.693, 5.732], [3.082, 10.094, 7.558], [6.518, 1.793, 4.953], [2.443, 4.223, 8.665], [4.095, 2.562, 4.14], [1.305, 5.869, 0.164], [3.501, 0.072, 4.235], [8.718, 4.472, 3.76], [3.728, 6.733, 10.232], [2.312, 7.468, 2.101], [0.143, 5.758, 8.587], [0.705, 3.397, 0.006], [1.5, 4.892, 5.059], [3.269, 4.815, 2.773], [6.533, 10.104, 4.163], [1.47, 0.442, 10.58], [4.809, 7.114, 2.724], [10.682, 7.448, 6.395], [8.992, 3.785, 1.01], [6.435, 3.346, 1.968], [8.749, 9.712, 6.333], [9.646, 1.697, 9.866], [4.032, 5.059, 5.892], [7.488, 1.378, 0.198], [3.819, 9.654, 10.283], [8.803, 4.186, 8.845], [5.75, 7.091, 5.569], [5.208, 7.915, 8.157], [9.247, 9.899, 10.327]], "Sn": [[10.637, 4.417, 4.165], [7.365, 0.164, 5.857], [5.375, 3.492, 5.461], [3.939, 8.11, 0.965], [5.787, 2.454, 0.285], [0.404, 9.71, 9.932], [2.036, 6.288, 9.155], [4.866, 9.796, 8.543], [9.22, 9.801, 1.614], [8.112, 0.442, 9.331], [2.276, 1.728, 3.66], [0.355, 7.021, 1.691], [9.778, 8.613, 4.986], [2.152, 4.163, 1.191], [3.326, 0.485, 0.532], [5.197, 5.061, 2.227], [0.153, 0.723, 6.437]]}}, "structure_relaxed_by_dft": {"cubic_cell_side_angstrom": 10.836, "positions_angstrom": {"Al": [[7.225, 5.024, 8.534], [7.886, 4.353, 2.249], [4.671, 6.593, 6.911], [7.524, 7.09, 0.629], [9.064, 2.12, 0.591], [9.9, 6.108, 7.235], [10.223, 0.959, 3.511], [5.476, 6.855, 9.573]], "In": [[8.943, 3.101, 7.068], [4.403, 3.638, 8.85], [3.029, 6.224, 4.277], [5.367, 0.856, 3.425], [2.21, 3.774, 6.598], [0.794, 2.023, 9.339], [3.765, 0.642, 6.207], [6.407, 8.081, 3.746], [7.507, 5.765, 5.424], [1.986, 9.256, 3.484], [10.016, 4.937, 10.338], [1.755, 8.473, 6.837]], "O": [[0.259, 2.589, 7.402], [7.033, 5.831, 1.806], [0.541, 5.098, 2.414], [1.002, 0.236, 3.205], [5.109, 0.927, 1.428], [2.592, 2.16, 1.695], [0.203, 9.005, 1.03], [9.407, 10.105, 3.588], [7.16, 6.221, 9.908], [6.347, 3.459, 9.474], [0.669, 9.828, 5.579], [2.806, 8.097, 5.001], [3.339, 9.81, 1.902], [2.883, 6.766, 7.389], [8.289, 7.374, 4.36], [5.786, 7.793, 0.257], [0.176, 7.857, 3.533], [1.279, 8.225, 9.007], [6.531, 10.186, 9.452], [9.545, 1.377, 5.201], [0.227, 0.016, 8.263], [8.151, 6.255, 7.393], [5.363, 5.508, 8.247], [5.609, 10.718, 6.842], [4.247, 4.16, 0.49], [9.848, 4.72, 6.049], [6.971, 4.02, 6.674], [9.432, 6.651, 0.649], [6.059, 4.758, 4.062], [9.508, 1.0, 1.854], [8.095, 1.242, 7.491], [7.739, 8.522, 1.75], [4.178, 1.713, 9.934], [4.167, 2.622, 6.958], [0.356, 2.594, 3.575], [1.898, 1.694, 5.72], [3.068, 10.091, 7.555], [6.53, 1.811, 4.941], [2.426, 4.21, 8.66], [4.097, 2.576, 4.121], [1.306, 5.867, 0.17], [3.511, 0.079, 4.218], [8.702, 4.478, 3.766], [3.721, 6.716, 10.218], [2.307, 7.458, 2.097], [0.135, 5.75, 8.581], [0.682, 3.384, 0.025], [1.505, 4.903, 5.051], [3.251, 4.806, 2.774], [6.525, 10.106, 4.145], [1.478, 0.44, 10.557], [4.794, 7.098, 2.721], [10.668, 7.447, 6.399], [8.967, 3.779, 1.015], [6.415, 3.327, 1.975], [8.724, 9.689, 6.33], [9.656, 1.682, 9.852], [4.028, 5.05, 5.896], [7.491, 1.385, 0.186], [3.801, 9.629, 10.265], [8.788, 4.167, 8.838], [5.733, 7.084, 5.554], [5.205, 7.907, 8.149], [9.235, 9.87, 10.307]], "Sn": [[10.627, 4.422, 4.163], [7.364, 0.173, 5.836], [5.369, 3.486, 5.462], [3.927, 8.096, 0.963], [5.785, 2.443, 0.276], [0.408, 9.699, 9.917], [2.026, 6.277, 9.143], [4.859, 9.788, 8.529], [9.206, 9.785, 1.608], [8.11, 0.435, 9.315], [2.28, 1.729, 3.65], [0.353, 7.011, 1.696], [9.767, 8.603, 4.986], [2.138, 4.156, 1.191], [3.331, 0.476, 0.523], [5.178, 5.047, 2.225], [0.171, 0.726, 6.426]]}}, "run_times": ["melt and quench on the learned potential PET-MAD-S 1.6 (96 atoms): 4,404 s on 16 vCPUs (AMD EPYC).", "r²SCAN response to a field in our DFT code, 4 runs (96 to 104 atoms): 24 to 35 s each on one H100."]}